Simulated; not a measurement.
{"formula": "ZrNiP", "space_group": "P-6m2", "property": "Bader charges", "method": {"name": "r²SCAN, with Bader's analysis of the density", "program": "our DFT code", "known_error": "In our tests on over 100 crystals, our DFT code's and VASP's mean charges of an element differed by 0.01 e in the median, and by about 0.3 e at most, in perchlorates, where our DFT code's match a calculation with all the electrons."}, "notes": ["A Bader charge is not an oxidation state: in a salt it's usually smaller, and in an alloy it also counts how the atoms share the space.", "Our own script averages the atoms' charges, and gives any maximum of the density on a bond between two like atoms of a non-metal or metalloid to those atoms.", "Electrons between the atoms, as in an electride, count as an atom's unless the density has a maximum there."], "values": {"mean_charges_e": {"Zr": 1.74, "Ni": -0.61, "P": -1.14}, "mean_basin_volumes_Å3": {"Zr": 13.3, "Ni": 13.5, "P": 17.4}}, "structure": {"cell": {"a": 3.74, "c": 3.646}, "sites": [["Zr", "1a", 0, 0, 0], ["Ni", "1d", "1/3", "2/3", 0.5], ["P", "1f", "2/3", "1/3", 0.5]], "relaxed_in": "r²SCAN", "starting_structure": "a calculated one from the Alexandria database"}, "ground_state": {"method": "r²SCAN", "program": "our DFT code", "energy_above_hull_meV_per_atom": 0, "magnetic_order": "none"}, "run_times": {"this_property": ["Our DFT code, r²SCAN single point with Bader charges (3 atoms, 18×18×18 k-mesh): 19 s on 4 vCPUs (AMD EPYC)."]}}